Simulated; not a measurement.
{"formula": "Y4P3S", "space_group": "I4/mmm", "property": "relaxed structure and formation energy", "method": {"name": "r²SCAN", "program": "dft", "known_error": "On compounds other than oxides and halides in our tests, it missed measured formation enthalpies by 0.06 eV per atom and volumes by 1.6% on average. Its competing phases and elements may have used any of our builds. Put on one zero, their energies agreed within 0.13 meV per atom in nine of ten, but about one magnetic run in fifty ended in another state."}, "notes": ["A learned potential took the relaxation's first steps, and DFT finished it. No distortion of lower symmetry was looked for, except any that an order of spins or orbitals brings, so the crystal may be unstable against one.", "The hull is built from a list of measured and predicted phases of these elements, in the same method. Most of those were relaxed by a learned potential and then loosely by DFT, which in a few left the potential's cell as it was.", "In our tests the cohesive energies of 22 transition metals missed by 0.4 eV per atom on average, and a compound carries its elements' errors in proportion.", "The states at the Fermi level are averaged over about 0.1 eV.", "A label such as Y1 counts that element's sites, in the structure's order.", "The formation energy is relative to hcp Y (ferromagnetic in r²SCAN, unlike the real metal; the moments lower that metal by about 40 meV per Y atom), black P (measured enthalpies usually start from red P or else from white P, which lies higher) and orthorhombic S₈.", "Our list of phases has no other structure of this formula, so none was compared."], "values": {"formation_energy_eV_per_atom": -2.04, "energy_above_hull_meV_per_atom": 0, "cohesive_energy_eV_per_atom": 5.74, "band_gap_eV": 0.0, "states_at_fermi_level_per_eV_per_atom": 0.2, "unenhanced_sommerfeld_coefficient_mJ_per_K2_per_mol_of_atoms": 0.47, "density_g_per_cm3": 4.45, "volume_Å3_per_atom": 22.44, "magnetic_order": "none", "dimensions_of_bonding": 3, "is_polar": false, "nearest_neighbours_Å": {"Y–P": 2.78, "Y–S": 2.82}, "neighbours": {"Y1": "4 P at 2.82 Å and 2 S at 2.82 Å [YP₄S₂ octahedron]", "Y2": "5 P (1 at 2.78 and 4 at 2.82 Å) and 1 S at 2.86 Å [YP₅S octahedron]", "P1": "6 Y (2 at 2.78 and 4 at 2.82 Å)", "P2": "6 Y at 2.82 Å", "S": "6 Y (4 at 2.82 and 2 at 2.86 Å)"}, "shortest_distances_of_other_pairs_Å": {"Y–Y": 3.96}, "lowest_mixture_of_other_formulas": [{"formula": "Y5P4S", "space_group": "I4/m", "share_of_atoms": 0.625, "formation_energy_eV_per_atom": -2.014, "structure_is_from": "Alexandria"}, {"formula": "Y3P2S", "space_group": "Immm", "share_of_atoms": 0.375, "formation_energy_eV_per_atom": -2.08, "structure_is_from": "OQMD"}], "energy_above_that_mixture_meV_per_atom": -1}, "structure": {"cell": {"a": 5.642, "c": 11.279}, "sites": [["Y", "4c", 0, 0.5, 0], ["Y", "4e", 0, 0, 0.2468], ["P", "2a", 0, 0, 0], ["P", "4d", 0, 0.5, 0.25], ["S", "2b", 0, 0, 0.5]], "relaxed_in": "r²SCAN", "before_relaxation": {"source": "a calculated one from the Alexandria database", "space_group": "I4/mmm", "cell": {"a": 5.643, "c": 11.287}, "sites": [["Y", "4c", 0, 0.5, 0], ["Y", "4e", 0, 0, 0.2469], ["P", "2a", 0, 0, 0], ["P", "4d", 0, 0.5, 0.25], ["S", "2b", 0, 0, 0.5]]}}, "notes_on_the_results": {"notes": ["Through its 4 P and 2 S, Y1 shares edges with 12 Y, and corners with 6 Y (Y–P/S–Y 180°). Through its 5 P and 1 S, Y2 shares edges with 12 Y, and corners with 6 Y (Y–P/S–Y 179 to 180°).", "The relaxed crystal is itself among the listed phases, one from Alexandria.", "No lower state came from starting with parallel spins."]}, "run_times": {"relaxation_and_ground_state": ["The learned potential PET-MAD, first guess at the structure, which DFT may not use (8 atoms): 10 s on 4 vCPUs (Intel Xeon).", "r²SCAN single point, 5 runs (8 atoms): from 7 s (200 k-points, light settings) to 12 s (600 k-points) on 4 vCPUs (AMD EPYC), summing to 48 s.", "r²SCAN relaxation (8 atoms, 200 k-points, 5 steps): 11 s on 4 vCPUs (AMD EPYC).", "r²SCAN single point with band energies (8 atoms, 245 k-points, bands at 114 k-points): 16 s on 4 vCPUs (AMD EPYC).", "Together these used 5.7 vCPU-minutes."]}}